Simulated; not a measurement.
{"formula": "HgCl", "space_group": "I4/mmm", "property": "the gap in a hybrid made for molecules, with unscreened exchange at long range", "method": {"name": "a long-range corrected hybrid, starting from the crystal as relaxed in r²SCAN+rVV10", "program": "dft", "settings": {"hybrid": "LC-wPBE"}, "run_in": "LC-ωPBE", "as_run": ["The DFT code calculated the crystal as relaxed in r²SCAN+rVV10, with no atom moved, in LC-ωPBE, which has no exact exchange at short range and 100% at long range, on PBE."], "in_general": "CAM-B3LYP (Yanai et al., 2004) and LC-ωPBE (Vydrov and Scuseria, 2006) lack a crystal's screening. Spin–orbit coupling and zero-point motion are left out. Allowing for those, in our tests CAM-B3LYP's gaps were 1 to 3 eV too wide in semiconductors and main-group oxides, and LC-ωPBE's 4 to 5, reaching 5 and 7 with partly filled d shells. CAM-B3LYP was within about 1 eV in alkali halides and alkaline-earth fluorides. The DFT code gives the levels and the moments. Our own scripts find the band edges, taking levels between the k-mesh's points from a like hybrid of shorter range."}, "notes": ["The DFT code calculated the crystal as relaxed in r²SCAN+rVV10, with no atom moved, in LC-ωPBE, which has no exact exchange at short range and 100% at long range, on PBE."], "structure": {"cell": {"a": 4.411, "c": 11.014}, "sites": [["Hg", "4e", 0, 0, 0.1161], ["Cl", "4e", 0, 0, 0.3389]], "relaxed_in": "r²SCAN+rVV10", "starting_structure": "a measured one from the Crystallography Open Database"}, "values": {"band_gap_by_LC-ωPBE_in_eV": 8.22}, "notes_on_the_results": {"notes": ["Band gap (LC-ωPBE): 8.22 eV, indirect, from the zone-boundary point k = (0.5, 0, 0.5) to a point near k = (0, 0, 0.67). The least direct gap is 8.84 eV, at a point near k = (0, 0, 0.85). r²SCAN+rVV10's own gap is 2.67 eV, and its least direct gap is 3.36 eV. Here k is in the reciprocal axes of the conventional cell."]}, "run_times": {"this_calculation": ["LC-ωPBE single point (4 atoms, 75 k-points): 22 s on 16 vCPUs (Intel Xeon).", "The DFT code, double-range-separated hybrid single point with band energies (4 atoms, 75 k-points, bands at 5 k-points): 11 s on 16 vCPUs (AMD EPYC).", "Together these used 8.8 vCPU-minutes."]}}